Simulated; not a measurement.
{"formula": "Ba3GaSb3", "space_group": "Cmce", "property": "refractive index and optical absorption", "method": {"name": "r²SCAN+rVV10 by independent particles, moved to HSE06's gap, without excitons, local fields, phonons or spin–orbit coupling", "program": "dft", "known_error": "In our tests on 54 crystals with direct gaps over 1.2 eV, it missed the refractive index measured below the gap by 3% on average, while Abbe numbers were about a quarter too high, and absorption near the edge was often only half the measured."}, "notes": ["If p, d or f levels of Sb form a band edge, spin–orbit coupling mixes them, which can brighten a weak or forbidden transition, though not one that parity forbids, and can shrink the spread between polarisations.", "The remaining notes are on the crystal's structure and ground state.", "The ground state's band edges weren't searched for again with spin–orbit coupling, so its gap with that may be too wide. The ground state's two gaps alone don't show whether spin–orbit coupling has inverted the bands.", "With spin–orbit coupling a gap in r²SCAN+rVV10 is usually too narrow, unless the bands are inverted, so it needn't be nearer the real one than the gap without."], "caution": "Some of these results are doubtful; see the notes after them.", "values": {"refractive_index_at_long_wavelengths": 3.23, "electronic_permittivity": 10.4, "refractive_index_at_589_nm": 3.5, "refractive_index_at_589_nm_by_polarisation": {"along a": 3.45, "along b": 3.55, "along c": 3.51}, "birefringence_at_long_wavelengths": 0.167, "birefringence_at_589_nm": 0.105, "abbe_number": null, "onset_of_direct_absorption_at_1_per_μm_eV": 0.98, "onset_above_band_gap_eV": 0.32, "onset_of_direct_absorption_at_10_per_μm_eV": 1.62, "direct_absorption_at_589_nm_per_μm": 21, "efficiency_of_an_ideal_solar_cell_0.5_μm_thick_by_direct_absorption_percent": 17.5}, "structure": {"cell": {"a": 21.174, "b": 7.173, "c": 14.106}, "sites": [["Ba", "8f", 0, 0.192, 0.1448], ["Ba", "16g", 0.1734, 0.1996, 0.8719], ["Ga", "8d", 0.4135, 0, 0], ["Sb", "8f", 0, 0.2018, 0.3975], ["Sb", "16g", 0.1597, 0.2033, 0.6205]], "relaxed_in": "r²SCAN+rVV10", "starting_structure": "a calculated one from the Alexandria database"}, "ground_state": {"method": "r²SCAN+rVV10", "program": "dft", "energy_above_hull_meV_per_atom": 0, "magnetic_order": "none"}, "notes_on_the_results": {"notes": ["Every transition is moved up by 0.26 eV, which makes the least direct gap 0.66 eV, as in HSE06. That is also its band gap.", "The transition across r²SCAN+rVV10's least direct gap, at Γ, is forbidden or nearly so: its Kane energy 2|p|²/m is under 0.01 eV. The first transition at that point whose mean Kane energy is 1 eV or more lies 0.87 eV higher.", "Direct absorption that is under 1 per μm, but can still matter in a thick piece, begins at the least direct gap of 0.66 eV.", "Some polarisation reaches 1 per μm at 0.95 eV, and at 1.16 eV all of them do, a spread of 0.21 eV. By axis, it is first reached at 1.16 eV along a, 1.01 eV along b and 0.95 eV along c.", "Up to 8 eV, the mean ε₂, smoothed by 0.1 eV, has a peak of 11 at 3.9 eV.", "Light of 589 nm lies above the direct gap, so the index there is the real part of a complex one, which we haven't tested and which can change fast with the wavelength. The mean index doesn't rise from 656 nm to 486, where it is 3.64 and 3.42, so it has no Abbe number.", "Sunlight (AM1.5G) offers 61.1 mA/cm² above the band gap of 0.66 eV, of which a film 500 nm thick on a mirror, with no reflection at its front, absorbs 49.6. With only the radiative loss of a perfect absorber with that gap, a film's efficiency would be 17.5%.", "Spin–orbit coupling, which is left out, narrows the least direct gap by 0.20 eV, and may move the onsets by as much. A solar cell's efficiency could be far from this one.", "The onsets share the error of HSE06's gap. In our tests on 27 semiconductors to which it gave under 1 eV, HSE06 missed the measured gap by 0.2 eV on average.", "The remaining notes are on the crystal's structure and ground state.", "In r²SCAN+rVV10, a gap as narrow as this crystal's is often half the real one, or less."]}, "run_times": {"this_property": ["HSE06 single point with band energies (28 atoms, 6 k-points, bands at 4 k-points): 38 s on 32 vCPUs (Intel Xeon).", "r²SCAN+rVV10 single point with independent-particle optics (28 atoms, 45 k-points, 415 bands, k·p interpolation between the k-points): 4.5 min on 16 vCPUs (Intel Xeon).", "r²SCAN+rVV10 single point with independent-particle optics (28 atoms, 45 k-points, 1 k-point for the optics, 98 empty bands): 88 s on 16 vCPUs (Intel Xeon).", "Together these used 1.9 vCPU-hours."]}}